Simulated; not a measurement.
{"material": "amorphous Hf₈₉Si₁₁ oxide", "family": "amorphous high-κ oxides", "design": {"base": "Hf", "second": "Si", "second_percent": 11, "third": null, "third_percent": 0, "fourth": null, "fourth_percent": 0, "nitrogen": 0}, "nominal_atomic_percent": {"Hf": 29.67, "O": 66.67, "Si": 3.67}, "method": "The learned potential PET-MAD-S 1.6 cooled 6 melts of about 100 atoms (starting temperature 4100 to 4400 K) at 91 to 97 K/ps, with its pressure corrected to DFT's, to 45% of their starting temperature, and then to 300 K in a few ps. r²SCAN+rVV10 then relaxed each glass's atoms and volume at 0 K. Springs kept the hot anions from pairing. So fast a quench leaves more disorder than a real glass has, and the composition may really crystallise or unmix. VASP then calculated the cells in r²SCAN+rVV10 at one k-point, without spin. A cell counts as relaxed if no force is over 0.15 eV/Å. A learned potential proposes how the ions follow a strain or a field, and directions in which it slides are pinned. That can leave one cell's modulus a fifth too high. The moduli are Voigt's averages, an upper bound. Neighbours are counted within 1.32 times the cation's usual distance to its three nearest anions, and their means are over the cations. The mean bond length averages each kind of bond's median. The formation energy is from the elements' crystals and molecules, whose runs had their own cutoff and k-meshes, with no correction. The electrons' responses are plain r²SCAN's. The spectrum is of independent electrons on a finer mesh, with the empty bands raised by HSE06's shift. Tauc's line is fitted where α is 30,000 to 200,000 per cm, and no gap is given where it ends well below the cells' lowest transitions. The index is at 633 nm, from ε∞ in a finite field, with that spectrum's dispersion.", "check_against_measurements": {"summary": "Against measurements on dense films and bulk glasses of oxides and oxynitrides, this method's mean error, and its root-mean-square error in a change, were: density 1% low and 5% (45 cases); Young's modulus 18% low and 21% (29 cases); index 1% high and 3% (34 cases); dielectric constant κ 3% low and 37% (76 cases); Tauc gap 13% low and 23% (31 cases, and 1 with no value). Over amorphous materials of all sorts, they were 1% high and 2% for 50 bond lengths, and 1% high and 13% for 53 coordination numbers. No formation energy or thermal conductivity was compared.", "properties": {"density": {"bar": "met", "least_change_taken_as_resolved": "12%"}, "Young's modulus": {"bar": "missed, with an error in a change of 21% (23% among films), against a bar of 11% and 64% for predicting no change", "least_change_taken_as_resolved": "26%"}, "refractive index": {"bar": "missed, with an error in a change of 4.1% among films, against a bar of 3.5% and 19% for predicting no change", "least_change_taken_as_resolved": "7%"}, "dielectric constant κ": {"bar": "missed, with an error in a change of 37% (45% among films), against a bar of 15% and 90% for predicting no change", "least_change_taken_as_resolved": "57%"}, "Tauc gap": {"bar": "missed, with an error in a change of 23%, against a bar of 9% and 39% for predicting no change", "least_change_taken_as_resolved": "26%"}, "mean bond length": {"bar": "missed, with an error in a change of 2.7% among films, against a bar of 2% and 22% for predicting no change", "least_change_taken_as_resolved": "4%"}, "mean coordination number": {"bar": "missed, with an error in a change of 13% (15% among films), against a bar of 10% and 69% for predicting no change", "least_change_taken_as_resolved": "17%"}}}, "density_g_per_cm3": {"mean": 8.794, "standard_error": 0.095, "cells": 6}, "youngs_modulus_gpa": {"mean": 146.527, "standard_error": 8.576, "cells": 6}, "refractive_index": {"mean": 2.034, "standard_error": 0.011, "cells": 4}, "static_dielectric_constant": {"mean": 17.533, "standard_error": 0.379, "cells": 4}, "tauc_gap_ev": {"mean": 5.509, "standard_error": 0.048, "cells": 4}, "mean_coordination": {"mean": 6.185, "standard_error": 0.066, "cells": 6}, "mean_bond_length_angstrom": {"mean": 2.074, "standard_error": 0.004, "cells": 6}, "formation_energy_ev_per_atom": {"mean": -3.644, "standard_error": 0.009, "cells": 6}, "reuss_lower_bound_on_youngs_modulus_gpa": 133.681, "neighbours": {"Hf": {"O": {"number": 6.449, "median_distance_angstrom": 2.108}}, "O": {"Hf": {"number": 2.87, "median_distance_angstrom": 2.108}, "Si": {"number": 0.222, "median_distance_angstrom": 1.639}}, "Si": {"O": {"number": 4.045, "median_distance_angstrom": 1.639}}}, "spectrum": {"note": "Near and below the gap it includes the defect states that so fast a quench leaves.", "photon_energy_ev": [4.5, 5.0, 5.5, 6.0, 6.5, 7.0, 7.5, 8.0, 8.5], "epsilon_2": [0.0, 0.0, 0.028, 0.308, 1.056, 2.419, 3.742, 4.691, 5.056]}, "notes_on_the_results": {"remarks": ["HSE06's highest filled and lowest empty levels at Γ, which may be a defect's, lie 5.71, 5.17, 5.48, 5.15 eV apart in the cells. It puts the six levels on each side of the gap 1.11 eV further apart, on average, than r²SCAN does.", "Tauc's line is fitted to the cells' mean r²SCAN spectrum of independent electrons, raised by that much, where α is 30,000 to 200,000 cm⁻¹. α first reaches 10,000 cm⁻¹ at 5.70 eV and 100,000 cm⁻¹ at 6.40 eV.", "The cells' own indices are 2.058, 2.045, 2.020, 2.012, and those cells' mean density is 8.697 g/cm³."]}, "run_times": ["melt and quench on the learned potential PET-MAD-S 1.6 (with VASP's single points, to correct its pressure), 6 runs (99 to 102 atoms): 3,299 to 9,871 s each on 4 vCPUs (AMD EPYC, Intel Xeon).", "r²SCAN+rVV10 relaxation in VASP, 6 runs (99 to 102 atoms): 497 to 619 s each on 16 vCPUs (AMD EPYC, Intel Xeon).", "r²SCAN response to a field in VASP, 4 runs (99 to 102 atoms): 863 to 2,133 s each on 16 vCPUs (AMD EPYC, Intel Xeon).", "r²SCAN+rVV10 force constants in VASP, 4 runs (99 to 102 atoms): 578 to 842 s each on 16 vCPUs (AMD EPYC, Intel Xeon).", "r²SCAN+rVV10 elastic constants in VASP, 6 runs (99 to 102 atoms): 802 to 1,333 s each on 16 vCPUs (AMD EPYC, Intel Xeon).", "HSE06 levels in VASP, 4 runs (99 to 102 atoms): 216 to 368 s each on 16 vCPUs (AMD EPYC, Intel Xeon).", "r²SCAN optical spectrum in VASP, 4 runs (99 to 102 atoms): 571 to 934 s each on 16 vCPUs (AMD EPYC, Intel Xeon)."]}